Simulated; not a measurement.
{"formula": "Cd2Ga3CrO8", "space_group": "R-3m", "property": "magnetocrystalline anisotropy and orbital moments", "method": {"name": "r²SCAN with spin–orbit coupling, in the projected form, by second variation", "program": "dft", "known_error": "On insulators with first-row d³ or high-spin d⁵ ions in our tests, it missed the measured anisotropy by up to 0.35 meV per magnetic atom. On eight of those in the DFT code, second variation missed by up to 0.13 meV, which was half of that crystal's measured value, and gave the wrong sign for one with a tiny anisotropy. r²SCAN has no unique form for spins that can tilt. On 60 random magnets with small cells, in the DFT code but with older PAW data and coarser k-meshes, the spin–orbit part in its multicollinear form, which we trust less, differed from the projected form's by a median of 21%, and had the other sign for 6. In the projected form, second variation came within 10% of self-consistent runs for 56 of the 58 of those that had both."}, "notes": ["Spin–orbit coupling is added to the collinear state by second variation. In r²SCAN the spin moments within atomic spheres are Cr ±2.46 μB. This calculation leaves out the U, so its moments and gap differ from the ground state's. Without spin–orbit coupling, and on a rough k-mesh, the gap is about 1.7 eV.", "The anisotropy is for 0 K, and includes the dipolar energy. We haven't tested the orbital moments against measurements.", "The remaining notes are on the crystal's structure and ground state.", "In our tests on oxides, the gap in r²SCAN with a U missed measured ones by 0.5 eV on average, and was about as often too wide as too narrow.", "r²SCAN+U can choose the wrong magnetic order, or give one to a crystal that really has none."], "caution": "Some of these results are doubtful; see the notes after them.", "structure": {"cell": {"a": 6.079, "c": 14.996}, "sites": [["Cd", "6c", 0, 0, 0.3744], ["Ga", "9d", 0.5, 0, 0.5], ["Cr", "3a", 0, 0, 0], ["O", "6c", 0, 0, 0.232], ["O", "18h", 0.1425, 0.8575, 0.0899]], "relaxed_in": "r²SCAN+U (U = 1 eV on Cr)", "starting_structure": "a calculated one, made by putting other elements into a structure from the Materials Project or the Crystallography Open Database and relaxing it with the learned potential PET-OMat"}, "values": {"anisotropy_constant_MJ_per_m3": -0.11, "anisotropy_energy_meV_per_magnetic_atom": -0.11, "easy_plane_at_right_angles_to": "c", "direction_is_clear_of_the_known_error": false, "orbital_moments_μB": {"spins along c": {"Cr": -0.021}, "spins along a": {"Cr": -0.025}}}, "ground_state": {"method": "r²SCAN+U", "program": "dft", "energy_above_hull_meV_per_atom": 0, "magnetic_order": "antiferromagnetic"}, "notes_on_the_results": {"notes": ["In the calculated order, spins are parallel out to 6.08 Å, and opposed in all of the Cr–Cr pairs at 6.11 Å and in all at 8.62 Å. The real crystal's pattern can be another.", "The spins come out lying in the plane at right angles to c. Along c they cost 0.107 meV per magnetic atom more, so K = −0.107 MJ/m³. In our tests on insulators semilocal functionals have missed by as much as this K, so which direction is easiest is in some doubt.", "In meV per magnetic atom, the energy along a less that along c is made of −0.093 from spin–orbit coupling in second variation and −0.014 from the dipolar fields between the atoms (without a sample's shape). Half the change in each element's spin–orbit energy is Cd +0.003, Ga +0.002, Cr −0.098, O +0.000. That splits what two elements cause together equally between them, and would add up to the first part if second order were exact.", "Orbital moments are means over a site's atoms, projected on orthogonalised (Löwdin) atomic orbitals, in second variation, and positive where parallel to the atom's spin.", "The dipolar part is summed over the spin density of the run without spin–orbit coupling. It leaves out each atom's field on itself, taking an atom to be all the points that lie nearest to it. With touching spheres as the atoms, it would be −0.024 meV per magnetic atom, in place of −0.014.", "In its projected form, r²SCAN sees the spin density only along the direction that is being tested, so a tilt of the spins away from that direction has no exchange field.", "The finest k-mesh has 256 points, with a smearing of 0.05 eV. The directions are compared by their free energies at that smearing. The PAW data and the cutoff, of 594 eV, are the defaults of the DFT code."]}, "run_times": {"this_property": ["r²SCAN single point (28 atoms, 32 k-points, spin-polarised): 11 s on 8 vCPUs (Intel Xeon).", "NumPy and SciPy, dipolar sum over the spin density: 12 s on 8 vCPUs (Intel Xeon).", "r²SCAN single point with force-theorem magnetic anisotropy, continued from the converged state, 2 runs (28 atoms, 32 k-points, spin-polarised): 47 s and 2.0 min (256-point k-mesh for the non-self-consistent bands) on 8 vCPUs (Intel Xeon).", "Together these used 25 vCPU-minutes."]}}